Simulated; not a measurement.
{"formula": "KNpSnCl6", "space_group": "P-31c", "property": "electric field gradients and quadrupole couplings", "method": {"name": "r²SCAN+U (U = 1 eV on Np)", "program": "dft", "known_error": "In our tests on 74 crystals, none a known magnet or with a U, 83 quadrupole couplings lay typically 10% from the measured ones, but small ones can be far off, and in four salts with nearly degenerate d orbitals Fe's Mössbauer splittings were mostly 1.6 to 3 times too large."}, "notes": ["The gradients are for atoms at rest. Vzz is the tensor's principal value of largest size. A coupling is the size of eQVzz/h, for the isotope's tabulated quadrupole moment Q (Stone, IAEA, INDC(NDS)-0833, 2021).", "Spin–orbit coupling is left out, which can move the gradients at and beside Np and Sn. In our tests it moved some heavy elements' by next to nothing, and Bi's in Bi₂Se₃ by over half.", "The gradients are those of the magnetic state, whose order, uneven filling of the orbitals or slight distortion can give a site a gradient or an asymmetry that the structure's symmetry forbids. Where it makes a site's atoms differ, the largest is given. An NQR line leaves out the hyperfine field of that order, which would split it.", "The remaining notes are on the crystal's structure and ground state.", "The ground state's moments on neptunium are the spins alone, without the orbital moments that spin–orbit coupling brings. The real moments on neptunium, and their order, may be quite different, or they may vanish.", "With spin–orbit coupling a gap in r²SCAN+U is usually too narrow, so it needn't be nearer the real one than the gap without.", "r²SCAN+U can choose the wrong magnetic order, or give one to a crystal that really has none."], "caution": "The crystal's structure or ground state is in some doubt; see the notes after the results.", "values": {"sites": {"K": {"Vzz_1e21_V_per_m2": 0.24, "asymmetry": 0.0, "isotope": "39K", "quadrupole_coupling_size_MHz": 0.346, "highest_NQR_line_MHz": 0.173}, "Np": {"Vzz_1e21_V_per_m2": null}, "Sn": {"Vzz_1e21_V_per_m2": 2.22, "asymmetry": 0.0}, "Cl": {"Vzz_1e21_V_per_m2": -4.75, "asymmetry": 0.74, "Vzz_axis": "at 87° to its shortest bond (to Np)", "isotope": "35Cl", "quadrupole_coupling_size_MHz": 9.38, "highest_NQR_line_MHz": 5.1}}}, "structure": {"cell": {"a": 7.397, "c": 12.854}, "sites": [["K", "2b", 0, 0, 0], ["Np", "2c", "1/3", "2/3", 0.25], ["Sn", "2d", "2/3", "1/3", 0.25], ["Cl", "12i", 0.0079, 0.3633, 0.1339]], "relaxed_in": "r²SCAN+U (U = 1 eV on Np)", "starting_structure": "a calculated one from the Alexandria database"}, "ground_state": {"method": "r²SCAN+U", "program": "dft", "energy_above_hull_meV_per_atom": 61, "magnetic_order": "ferromagnetic", "kind_of_order_is_decided_in_this_method": false}, "notes_on_the_results": {"notes": ["In 10²¹ V/m², Vzz comes out as +16.3 (asymmetry 0.00) at Np. That isn't given as a value, since the f shell may be partly filled, and this calculation can't be relied on for which of its orbitals are filled.", "By Löwdin's projections, Cl's p orbital along the axis of Vzz holds 1.90 electrons, and the two across it 1.80 each on average. These counts move charge from anions to cations, so they compare only between sites with like neighbours, and to about 0.03 electron. In our tests an imbalance of under 0.2 electron followed the gradient poorly.", "The remaining notes are on the crystal's structure and ground state.", "The magnetic order is undecided, since the lowest states are too close to rank with confidence. The spins lie 7.4 Å or more apart and hardly couple, so they would be paramagnetic at all but the lowest temperatures.", "The electrons with a U may settle in several states, and this is the lowest that a search found in this cell."]}, "run_times": {"this_property": ["r²SCAN+U single point with electric field gradients (18 atoms, 75 k-points, spin-polarised): 51 s on 16 vCPUs (Intel Xeon).", "r²SCAN+U single point (18 atoms, 75 k-points, spin-polarised): 79 s on 16 vCPUs (Intel Xeon).", "Together these used 35 vCPU-minutes."]}}